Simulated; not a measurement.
{"formula": "V2Rh3Ge", "space_group": "Cmmm", "property": "orbital make-up of the electronic states", "method": {"name": "r²SCAN, with Löwdin's projections of the states", "program": "our DFT code", "known_error": "In our tests on 61 crystals, our DFT code and VASP agreed within 0.05 eV on a centre and 1 point on a share nine times in ten, but another choice of orbitals often changes a share by 10 to 60% of itself, and typically moves a centre by 0.1 eV, or by 0.3 for an early metal's d and 0.7 for a metal's p."}, "notes": ["Our DFT code projects the states on free atoms' orbitals, made orthogonal by Löwdin's method, and our own script averages over energy, so counts and shares are approximate.", "A shell's centre is the mean energy of the middle 80% of its filled states, over all its element's atoms, and its marks are the means around their 10% and 90% points. Its count includes its share of the bonds, so a formally empty shell has one too.", "Energies are from the Fermi level, and states are counted down to −12 eV, or −17 for V 3d, Ge 4s and Ge 4p. A shell may have gaps between its marks, so its centre is a mean and needn't be a level. Weight in a distant band can pull a mark far out, and the centre too.", "Densities of states are of both spins, and are converged to about 5%, except beside narrow peaks and in dips. Those at the Fermi level are averaged over about 0.1 eV, so beside a steep edge they take in its tail.", "The rest of the states lies in shells that aren't named, such as most elements' outer s, or in no orbital, as between the atoms. Most metals' empty p shells aren't projected on, so their neighbours' counts and shares take in part of that weight.", "The remaining notes are on the crystal's structure and ground state.", "r²SCAN can give a metal moments that are too large, or that the real one lacks, and can choose the wrong order."], "caution": "The crystal's structure or ground state is in some doubt; see the notes after the results.", "values": {"filled_shells": {"V 3d": {"electrons_per_atom": 3.8, "centre_eV": -2.08, "lower_mark_eV": -4.7, "upper_mark_eV": -0.3}, "Rh 4d": {"electrons_per_atom": 8.3, "centre_eV": -3.29, "lower_mark_eV": -5.3, "upper_mark_eV": -1.3}, "Ge 4s": {"electrons_per_atom": 1.4, "centre_eV": -9.88, "lower_mark_eV": -11.8, "upper_mark_eV": -2.9}, "Ge 4p": {"electrons_per_atom": 2.8, "centre_eV": -4.8, "lower_mark_eV": -7.2, "upper_mark_eV": -1.4}}, "states_at_the_fermi_level_per_eV_per_atom": 0.45, "mean_states_per_eV_per_atom_in_ranges_from_the_fermi_level": {"−1.5 to 0 eV": 0.8, "−0.3 to 0 eV": 0.56, "0 to 0.3 eV": 0.56, "0 to 1.5 eV": 0.99}, "shares_at_the_fermi_level_percent": {"V 3d": 59, "Rh 4d": 30, "Ge 4p": 3, "Ge 4s": 1, "the rest": 7}, "states_at_the_fermi_level_per_eV_per_atom_of_its_element": {"V 3d": 0.8, "Rh 4d": 0.27, "Ge 4s": 0.029, "Ge 4p": 0.087}}, "structure": {"cell": {"a": 3.922, "b": 11.9, "c": 7.035}, "sites": [["V", "2a", 0, 0, 0], ["V", "2d", 0, 0, 0.5], ["V", "4i", 0, 0.3293, 0], ["Rh", "4l", 0, 0.5, 0.2452], ["Rh", "8n", 0, 0.1678, 0.2635], ["Ge", "4j", 0, 0.3443, 0.5]], "relaxed_in": "r²SCAN", "starting_structure": "a calculated one from the Alexandria database"}, "ground_state": {"method": "r²SCAN", "program": "our DFT code", "energy_above_hull_meV_per_atom": 62, "magnetic_order": "ferrimagnetic", "kind_of_order_is_decided_in_this_method": false}, "notes_on_the_results": {"notes": ["Within 1.5 eV of the Fermi level the density of states, per eV and atom and averaged over about 0.1 eV, is highest (1.21) at +1.10 eV. Within 1.5 eV of the Fermi level it is lowest (0.45) at the Fermi level.", "The remaining notes are on the crystal's structure and ground state.", "The magnetic order is undecided, since the lowest states are too close to rank with confidence."]}, "run_times": {"this_property": ["Our DFT code, r²SCAN single point with density of states (12 atoms, 500 k-points, 3,240-point k-mesh for the density of states, spin-polarised): 3.0 min on 16 vCPUs (Intel Xeon)."]}}